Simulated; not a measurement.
{"formula": "Mg4CdTe5", "space_group": "P3m1", "property": "lattice thermal conductivity", "of": {"temperature_K": 300}, "method": {"name": "the phonons' Boltzmann equation with three-phonon, four-phonon and isotope scattering, and wave-like tunnelling between branches, on forces from r²SCAN+rVV10", "program": "The DFT code, phono3py 4.13 and FourPhonon 1.3, with our own scripts for the force constants", "known_error": "In our test of r²SCAN near 300 K on 44 crystals that are bonded in three dimensions, it lay typically 13% above single crystals' measured values and 50% above polycrystals', and one in ten was off by a factor of 2."}, "notes": ["Mg and Cd are ordered here on sites with like surroundings, over which a real sample may mix them at random. The conductivity is the ordered model's. Scattering by disorder is left out, so the disordered alloy's may be several times lower, above all where it mixes unlike masses.", "The conductivity is a mean over directions, for the perfect lattice as it is at 0 K, whether or not that survives to this temperature.", "The force constants were fitted to the forces in 70 randomly displaced supercells, with Born charges found by perturbation theory with r²SCAN.", "The strongest bonds set the cubic forces' share, which says little of a loosely held atom.", "The carriers' medians are weighted by the heat that each mode carries, and that of the free path needn't be the product of the other two. These medians follow whichever modes still carry the heat, so more scattering can raise them.", "Branches are counted from the lowest at each wavevector.", "The phonons' mesh has 363 wavevectors, and a listed mode's share of the heat is that of all its equivalent wavevectors together. The modes nearest Γ also stand for the longer waves that the mesh misses, so their shares, and those of the lowest frequencies, depend on the mesh. The four-phonon rates are sampled at random, so the lifetime and share of a mode that is scattered mostly that way can be far off.", "Tunnelling between branches is in the conductivity, and is left out of the shares of the heat and of the medians.", "This cell is nearly made up of copies of a smaller one, whose branches it folds together, so tunnelling's share isn't settled. In our test, on structures that a learned potential relaxed and with its forces, practically pure MgO, Si and AlN in cells of 16 to 64 atoms got 11 to 25% less conductivity than in their own cells, and up to 22% of it counted as tunnelling, against under 1%.", "An element's sites are numbered in the order in which the structure lists them.", "Wavevectors q are in the reciprocal axes of the conventional cell.", "The values leave out spin–orbit coupling.", "The remaining notes are on the crystal's structure and ground state.", "The gap in r²SCAN+rVV10 is typically 20 to 30% too narrow, by our tests.", "With spin–orbit coupling a gap in r²SCAN+rVV10 is usually too narrow, so it needn't be nearer the real one than the gap without."], "caution": "Some of these results are doubtful; see the notes after them.", "structure": {"cell": {"a": 4.57, "c": 37.234}, "sites": [["Mg", "1a", 0, 0, 0], ["Mg", "1a", 0, 0, 0.199], ["Mg", "1a", 0, 0, 0.3981], ["Mg", "1a", 0, 0, 0.5997], ["Mg", "1a", 0, 0, 0.8012], ["Mg", "1b", "1/3", "2/3", 0.0995], ["Mg", "1b", "1/3", "2/3", 0.2986], ["Mg", "1b", "1/3", "2/3", 0.9005], ["Cd", "1b", "1/3", "2/3", 0.498], ["Cd", "1b", "1/3", "2/3", 0.6995], ["Te", "1a", 0, 0, 0.124], ["Te", "1a", 0, 0, 0.323], ["Te", "1a", 0, 0, 0.5247], ["Te", "1a", 0, 0, 0.7261], ["Te", "1a", 0, 0, 0.925], ["Te", "1b", "1/3", "2/3", 0.0245], ["Te", "1b", "1/3", "2/3", 0.2235], ["Te", "1b", "1/3", "2/3", 0.4221], ["Te", "1b", "1/3", "2/3", 0.6236], ["Te", "1b", "1/3", "2/3", 0.8254]], "relaxed_in": "r²SCAN+rVV10", "starting_structure": "a calculated one from the Alexandria database"}, "values": {"conductivity_W_per_m_K": 5.7, "conductivity_by_axis_W_per_m_K": {"a": 6.5, "b": 6.5, "c": 4.0}, "isotopically_pure_conductivity_W_per_m_K": 5.9, "conductivity_in_100_nm_grains_W_per_m_K": 3.0, "conductivity_by_axis_within_one_100_nm_grain_W_per_m_K": {"a": 3.8, "b": 3.8, "c": 1.5}, "frequency_below_which_heat_is_carried_in_100_nm_grains_cm-1": {"50%": 49, "90%": 83}, "percent_of_heat_by_the_lowest_three_branches_in_100_nm_grains": 14, "lattice_thermal_diffusivity_mm2_per_s": 4.9, "isochoric_heat_capacity_MJ_per_m3_K": 1.16, "heat_carriers": {"median_free_path_nm": 68, "median_speed_km_per_s": 1.5, "median_lifetime_ps": 42, "percent_of_heat_capacity_that_carries_half_the_heat": 1.7}, "frequency_below_which_heat_is_carried_cm-1": {"50%": 32, "90%": 70}, "percent_of_heat_by_frequency_cm-1": {"0 to 20": 25, "20 to 30": 21, "30 to 40": 12, "40 to 50": 11, "50 to 60": 14, "60 to 70": 7, "70 to 80": 4, "80 to 90": 2, "over 90": 4}, "percent_of_heat_by_branch": {"1": 9, "2": 10, "3": 4, "4": 7, "5": 8, "6": 4, "7 to 60": 57}, "modes_that_carry_the_most_heat": [{"branch": 5, "at": "q = (0, 0, 1/3)", "equivalent_wavevectors": 2, "frequency_cm-1": 12, "speed_km_per_s": 3.9, "lifetime_ps": 820, "percent_of_heat": 5.0}, {"branch": 8, "at": "q = (1/11, 0, 0)", "equivalent_wavevectors": 6, "frequency_cm-1": 28, "speed_km_per_s": 3.3, "lifetime_ps": 90, "percent_of_heat": 4.2}, {"branch": 2, "at": "q = (1/11, 0, 0)", "equivalent_wavevectors": 6, "frequency_cm-1": 13, "speed_km_per_s": 1.6, "lifetime_ps": 230, "percent_of_heat": 2.6}, {"branch": 1, "at": "q = (1/11, 0, 0)", "equivalent_wavevectors": 6, "frequency_cm-1": 12, "speed_km_per_s": 1.5, "lifetime_ps": 260, "percent_of_heat": 2.5}, {"branch": 10, "at": "q = (0, 0, 1/3)", "equivalent_wavevectors": 2, "frequency_cm-1": 24, "speed_km_per_s": 3.8, "lifetime_ps": 240, "percent_of_heat": 2.3}, {"branch": 2, "at": "q = (0, 1/11, 1/3)", "equivalent_wavevectors": 6, "frequency_cm-1": 13, "speed_km_per_s": 1.5, "lifetime_ps": 220, "percent_of_heat": 1.7}, {"branch": 1, "at": "q = (0, 1/11, 1/3)", "equivalent_wavevectors": 6, "frequency_cm-1": 13, "speed_km_per_s": 1.5, "lifetime_ps": 190, "percent_of_heat": 1.6}, {"branch": 1, "at": "q = (1/11, 0, 1/3)", "equivalent_wavevectors": 6, "frequency_cm-1": 13, "speed_km_per_s": 1.6, "lifetime_ps": 190, "percent_of_heat": 1.6}], "heat_capacity_weighted_anharmonic_linewidth_percent_of_frequency": 1.2, "cubic_forces_at_classical_thermal_displacements_percent_of_harmonic": 23, "four_phonon_percent_of_heat_carrying_phonons_scattering": 20, "tunnelling_percent_of_conductivity": null}, "ground_state": {"method": "r²SCAN+rVV10", "program": "dft", "energy_above_hull_meV_per_atom": 1, "magnetic_order": "none"}, "notes_on_the_results": {"notes": ["The conductivity would be 29% higher without four-phonon scattering, and 1% lower in the relaxation-time approximation.", "Our own correction for the longest sound waves, which phono3py's mesh samples poorly, gives 5% of the conductivity.", "The grains' walls are taken to scatter every phonon. The conductivity in grains includes 0.12 W/(m K) of tunnelling, which was calculated again with the walls' scattering added to the modes' widths. The values by axis within one grain include tunnelling.", "By the fitted force constants, the lowest optical mode at Γ is 14 cm⁻¹, moving the atoms mostly perpendicular to c, with 74% of its kinetic energy on Te (16% on Te1 and 11% on Te6), 16% on Cd and 11% on Mg; and the lowest mode of the waves that double the cell, at A, is 7 cm⁻¹, moving the atoms mostly perpendicular to c, with 69% of its kinetic energy on Te (14% on Te9 and 13% on Te3) and 23% on Cd (12% on Cd1 and 12% on Cd2). Under 40 cm⁻¹ the fit can be off by tens of cm⁻¹, and can hide a weak instability. A mode can be low because its atoms are heavy, so these shares needn't show which atom is held most loosely.", "In its harmonic spectrum, by frozen waves, a mode at Γ or on the zone's boundary is too soft, beside the calculation's noise, to be sure of its frequency or that it's real.", "The remaining notes are on the crystal's structure and ground state.", "The ground state's band edges weren't searched for again with spin–orbit coupling, so its gap with that may be too wide."]}, "run_times": {"this_property": ["Drawing of randomly displaced supercells: 2 s on 4 vCPUs (AMD EPYC).", "r²SCAN+rVV10 single point, 51 runs: from 14 s (60 atoms, 4 k-points) to 78 s (100 atoms, 4 k-points) on 16 vCPUs, summing to 30 min.", "r²SCAN+rVV10 single point (100 atoms, 10 k-points): 5 s on one H100 GPU.", "r²SCAN+rVV10 single point, 22 runs: from 50 s (80 atoms, 4 k-points) to 3.6 min (100 atoms, 4 k-points) on 4 vCPUs, summing to 39 min.", "r²SCAN DFPT permittivity and Born charges with their ground state (20 atoms, 36 k-points, further k-points of its own for the field's response): 4.5 min on 4 vCPUs (AMD EPYC 9R45).", "phono3py and FourPhonon, phonon Boltzmann transport with three-phonon scattering and randomly sampled four-phonon processes, after a fit of force constants to given forces (20 atoms, 363 three-phonon q-points): 9.5 min on 16 vCPUs (AMD EPYC).", "Together these used 13 vCPU-hours and 5 s of an H100."]}}